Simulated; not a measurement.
{"formula": "Eu(BH4)3", "space_group": "Fm-3c", "property": "effective masses", "method": {"name": "r²SCAN without spin–orbit coupling or phonons, as the bare bands' conductivity masses, averaged over each edge's carriers at 300 K", "program": "The DFT code and BoltzTraP2 26.3.1"}, "notes": ["The distance to the next band is the least at one k-point, among the states within 0.1 eV of the edge.", "The masses are averaged over magnetic domains.", "Spin–orbit coupling on its heavy atoms can change the masses markedly.", "Spin–orbit coupling splits a degenerate valence top, and in our tests on nine cubic crystals made the holes' density-of-states mass 1.8 times lighter.", "The moments are held in their order, which a real crystal may have lost at 300 K. Another order, even of nearly the same energy, can halve or double a heavy mass.", "The remaining notes are on the crystal's structure and ground state.", "r²SCAN puts Eu's filled 4f levels too high, which narrows the gap of a compound of divalent Eu or closes it, and its volume can be 5% too small. It also binds trivalent Eu too weakly, by about 0.6 eV for each Eu atom beyond its usual error, in our test against measurement.", "Beside the open 4f shell of trivalent Ce, Eu or Yb, the gap in r²SCAN usually opens at the 4f levels, and was 4 to 8 times too narrow in our tests on five oxides.", "r²SCAN can choose the wrong magnetic order, or give one to a crystal that really has none."], "caution": "Some of these results are doubtful; see the notes after them.", "structure": {"cell": {"a": 11.223}, "sites": [["Eu", "8b", 0, 0, 0], ["B", "24c", 0.25, 0, 0], ["H", "96i", 0, 0.0909, 0.1895]], "relaxed_in": "r²SCAN", "starting_structure": "a guess, made by putting other elements into another crystal's structure, and relaxing or resizing it with learned potentials"}, "values": {"electron_mass_mₑ": 22, "electron_density_of_states_mass_mₑ": 16, "effective_density_of_conduction_states_at_300_K_per_cm3": 1.5e+21, "conduction_bottom_at": "L", "distance_to_the_next_conduction_band_of_its_spin_eV": 3.9, "hole_mass_mₑ": 2.6, "hole_density_of_states_mass_mₑ": 3.8, "effective_density_of_valence_states_at_300_K_per_cm3": 1.8e+20, "valence_top_at": "Γ", "distance_to_the_next_valence_band_of_its_spin_eV": 0.0}, "ground_state": {"method": "r²SCAN", "program": "dft", "energy_above_hull_meV_per_atom": 77, "magnetic_order": "antiferromagnetic"}, "notes_on_the_results": {"notes": ["Two bands of one spin meet at the valence top, to within 5 meV.", "The gap of these bands, 0.42 eV, is well under HSE06's, 2.63, so their edges may be other states than the real ones, or have other shapes.", "The remaining notes are on the crystal's structure and ground state.", "Its Eu has a moment of about 6 μB, which marks it as trivalent, or nearly so. The real trivalent ion has no moment in its ground state, since its orbital moment, which is left out here, cancels its spin. r²SCAN also puts its one empty majority-spin 4f level at or just above the Fermi level, which closes any real gap or makes it far too narrow.", "A distortion to a lower symmetry strains the crystal by up to 1.0% and shifts atoms by up to 0.06 Å, which is averaged out in the structure that is given."], "on_the_method": {"known_error": "We have no test on magnets or on bands as narrow as its electrons', whose masses depend strongly on the functional, and whose real carriers often hop as small polarons."}}, "run_times": {"this_property": ["r²SCAN single point with band energies, 5 runs (32 atoms, 5×5×5 k-mesh, spin-polarised): from 23 s (bands at 42 k-points) to 94 s (bands at 320 k-points) on 16 vCPUs (Intel Xeon), summing to 4.6 min.", "BoltzTraP2, band interpolation and Boltzmann transport (32 atoms, 6 bands, 268 irreducible k-points): 4 s on 4 vCPUs (AMD EPYC).", "Together these used 74 vCPU-minutes."]}}